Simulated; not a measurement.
{"material": "amorphous Hf₀.₅Si₀.₅O₁.₇₁N₀.₁₉ on GaN", "family": "amorphous insulators on GaN and silicon carbide", "design": {"channel": "GaN", "host": "Hf", "guest": "Si", "share": 0.5, "nitrogen": 0.1}, "what": "one periodic stack of amorphous Hf₀.₅Si₀.₅O₁.₇₁N₀.₁₉ and GaN(0001), with two interfaces", "formula": "Ga120Hf19H18N128O73Si19", "method": "Quenched from the melt with the learned potential PET-MAD, and partly relaxed in r²SCAN with the channel's inner planes held. The barriers use this stack's line-up, HSE06 edges for the channel, and dielectric-dependent PBE0 edges for the vibrating glass. The channel is two mirrored halves, whose backs are capped with hydrogen and face each other across a gap.", "check_against_measurements": {"summary": "Barriers for holes were compared with 18 photoemission values from three groups, mostly of simple oxides on GaN. A change of insulator within one group's values was 0.63 eV off, against 1.03 eV for predicting no change, but among the metal oxides alone it was hardly better than predicting no change. Barriers for electrons failed the same check (1.6 eV off, no better than no change), and oxynitrides, the interface's own dipole and the other properties are unchecked.", "properties": {"barrier for holes": {"bar": "missed, with an error in a change of 0.63 eV, where 0.5 was allowed and predicting no change gives 1.03", "least_change_taken_as_resolved": "0.65 eV"}}, "failed": {"barrier for electrons": "an error in a change of 1.63 eV, against a bar of 0.50 and 1.60 for predicting no change"}}, "known_limit": "Against 12 measured cases on GaN and SiC, ten of this method's conduction edges were within about 0.8 eV, as often high as low. MgO's was about 3 eV too low, and that of an oxide of Al and Ti 1.5 eV too high. So a change in the barrier for electrons between insulators was no better than predicting none.", "caveats": ["By our own rule, a cell is partly crystallised if its cations' strongest Bragg peak is over half a perfect crystal's. Glassy ones have 0.15 to 0.4 of it, and some lie between.", "The hybrid's gaps of these glasses can miss those of real films by about 2 eV either way. Silica's is 9.9 eV against a measured 8.9 (Afanas'ev and Stesmans, 2000), and MgO's barriers on GaN are 2.3 eV for holes and 0.1 for electrons, against a measured 1.2 and 2.8 (Supardan and colleagues, 2019)."], "against_photoemission": "This very pair wasn't compared. In the check's HfO₂ on GaN, the barrier for holes is 0.31 eV above the median of 2 series of measurements (whose values span 1.3 eV). In the check's SiO₂ on GaN, the barrier for holes is within 0.1 eV of the median of 2 series of measurements (whose values span 1.2 eV). Nitrogen moves the valence edge, and this design may miss by another amount.", "quench_ps": 13.8, "partly_crystallised": false, "strongest_bragg_peak_of_the_cations": 0.276, "barriers_ev": {"electrons": 2.745, "holes": 0.45}, "r2scan_gap_at_one_k_point_ev": 1.419, "largest_force_left_ev_angstrom": 0.208, "structure_from_learned_potential": {"lattice_angstrom": [[9.567, 5.524, 0.0], [-9.567, 5.524, 0.0], [0.0, 0.0, 45.942]], "sites_fractional": [["Ga", 0.9884, 0.4886, 0.6141], ["Ga", 0.1593, 0.831, 0.612], ["Ga", 0.9809, 0.9813, 0.6109], ["Ga", 0.1666, 0.3277, 0.6108], ["Ga", 0.333, 0.6685, 0.6114], ["Ga", 0.3235, 0.1547, 0.6112], ["Ga", 0.4974, 0.4943, 0.6098], ["Ga", 0.6858, 0.8357, 0.6113], ["Ga", 0.5047, 0.9907, 0.61], ["Ga", 0.6546, 0.3231, 0.6083], ["Ga", 0.8325, 0.6596, 0.6113], ["Ga", 0.828, 0.1648, 0.6029], ["N", 0.1558, 0.6584, 0.5995], ["N", 0.3356, 0.9929, 0.598], ["N", 0.1553, 0.1536, 0.5985], ["N", 0.3312, 0.4993, 0.5976], ["N", 0.5083, 0.8263, 0.5972], ["N", 0.4889, 0.323, 0.5955], ["N", 0.6655, 0.6603, 0.5971], ["N", 0.8323, 0.0049, 0.5934], ["N", 0.6628, 0.1646, 0.5942], ["N", 0.8266, 0.487, 0.5976], ["N", 0.9949, 0.826, 0.5951], ["N", 0.9994, 0.3321, 0.5976], ["Ga", 0.1646, 0.6658, 0.5554], ["Ga", 0.3336, 0.9992, 0.5548], ["Ga", 0.1648, 0.1642, 0.5549], ["Ga", 0.334, 0.5009, 0.5545], ["Ga", 0.5018, 0.8322, 0.5546], ["Ga", 0.4982, 0.3321, 0.5536], ["Ga", 0.6671, 0.6662, 0.5545], ["Ga", 0.8332, 0.9991, 0.5521], ["Ga", 0.665, 0.1665, 0.5523], ["Ga", 0.8332, 0.4989, 0.5546], ["Ga", 0.9996, 0.8325, 0.5538], ["Ga", 0.0017, 0.3354, 0.5538], ["N", 0.0, 0.5, 0.5403], ["N", 0.1667, 0.8333, 0.5403], ["N", 0.0, 0.0, 0.5403], ["N", 0.1667, 0.3333, 0.5403], ["N", 0.3333, 0.6667, 0.5403], ["N", 0.3333, 0.1667, 0.5403], ["N", 0.5, 0.5, 0.5403], ["N", 0.6667, 0.8333, 0.5403], ["N", 0.5, 0.0, 0.5403], ["N", 0.6667, 0.3333, 0.5403], ["N", 0.8333, 0.6667, 0.5403], ["N", 0.8333, 0.1667, 0.5403], ["Ga", 0.0, 0.5, 0.4976], ["Ga", 0.1667, 0.8333, 0.4976], ["Ga", 0.0, 0.0, 0.4976], ["Ga", 0.1667, 0.3333, 0.4976], ["Ga", 0.3333, 0.6667, 0.4976], ["Ga", 0.3333, 0.1667, 0.4976], ["Ga", 0.5, 0.5, 0.4976], ["Ga", 0.6667, 0.8333, 0.4976], ["Ga", 0.5, 0.0, 0.4976], ["Ga", 0.6667, 0.3333, 0.4976], ["Ga", 0.8333, 0.6667, 0.4976], ["Ga", 0.8333, 0.1667, 0.4976], ["N", 0.1667, 0.6667, 0.4837], ["N", 0.3333, 1.0, 0.4837], ["N", 0.1667, 0.1667, 0.4837], ["N", 0.3333, 0.5, 0.4837], ["N", 0.5, 0.8333, 0.4837], ["N", 0.5, 0.3333, 0.4837], ["N", 0.6667, 0.6667, 0.4837], ["N", 0.8333, 1.0, 0.4837], ["N", 0.6667, 0.1667, 0.4837], ["N", 0.8333, 0.5, 0.4837], ["N", 0.0, 0.8333, 0.4837], ["N", 1.0, 0.3333, 0.4837], ["Ga", 0.1667, 0.6667, 0.4411], ["Ga", 0.3333, 1.0, 0.4411], ["Ga", 0.1667, 0.1667, 0.4411], ["Ga", 0.3333, 0.5, 0.4411], ["Ga", 0.5, 0.8333, 0.4411], ["Ga", 0.5, 0.3333, 0.4411], ["Ga", 0.6667, 0.6667, 0.4411], ["Ga", 0.8333, 1.0, 0.4411], ["Ga", 0.6667, 0.1667, 0.4411], ["Ga", 0.8333, 0.5, 0.4411], ["Ga", 0.0, 0.8333, 0.4411], ["Ga", 1.0, 0.3333, 0.4411], ["N", 0.0, 0.5, 0.4272], ["N", 0.1667, 0.8333, 0.4272], ["N", 0.0, 0.0, 0.4272], ["N", 0.1667, 0.3333, 0.4272], ["N", 0.3333, 0.6667, 0.4272], ["N", 0.3333, 0.1667, 0.4272], ["N", 0.5, 0.5, 0.4272], ["N", 0.6667, 0.8333, 0.4272], ["N", 0.5, 0.0, 0.4272], ["N", 0.6667, 0.3333, 0.4272], ["N", 0.8333, 0.6667, 0.4272], ["N", 0.8333, 0.1667, 0.4272], ["Ga", 0.0, 0.5, 0.3846], ["Ga", 0.1667, 0.8333, 0.3846], ["Ga", 0.0, 0.0, 0.3846], ["Ga", 0.1667, 0.3333, 0.3846], ["Ga", 0.3333, 0.6667, 0.3846], ["Ga", 0.3333, 0.1667, 0.3846], ["Ga", 0.5, 0.5, 0.3846], ["Ga", 0.6667, 0.8333, 0.3846], ["Ga", 0.5, 0.0, 0.3846], ["Ga", 0.6667, 0.3333, 0.3846], ["Ga", 0.8333, 0.6667, 0.3846], ["Ga", 0.8333, 0.1667, 0.3846], ["N", 0.1667, 0.6667, 0.3707], ["N", 0.3333, 1.0, 0.3707], ["N", 0.1667, 0.1667, 0.3707], ["N", 0.3333, 0.5, 0.3707], ["N", 0.5, 0.8333, 0.3707], ["N", 0.5, 0.3333, 0.3707], ["N", 0.6667, 0.6667, 0.3707], ["N", 0.8333, 1.0, 0.3707], ["N", 0.6667, 0.1667, 0.3707], ["N", 0.8333, 0.5, 0.3707], ["N", 0.0, 0.8333, 0.3707], ["N", 1.0, 0.3333, 0.3707], ["H", 0.3333, 1.0, 0.3485], ["H", 0.1667, 0.1667, 0.3485], ["H", 0.3333, 0.5, 0.3485], ["H", 0.5, 0.8333, 0.3485], ["H", 0.6667, 0.6667, 0.3485], ["H", 0.6667, 0.1667, 0.3485], ["H", 0.8333, 0.5, 0.3485], ["H", 0.0, 0.8333, 0.3485], ["H", 1.0, 0.3333, 0.3485], ["Ga", 0.0035, 0.503, 0.0011], ["Ga", 0.1663, 0.8377, 0.9993], ["Ga", 0.0011, 0.0061, 0.0015], ["Ga", 0.1678, 0.341, 0.001], ["Ga", 0.3348, 0.6742, 0.002], ["Ga", 0.3337, 0.1725, 0.0003], ["Ga", 0.5011, 0.5071, 0.9999], ["Ga", 0.6647, 0.8387, 0.0015], ["Ga", 0.4997, 0.0066, 0.9994], ["Ga", 0.668, 0.3389, 0.9992], ["Ga", 0.8369, 0.6734, 0.9997], ["Ga", 0.8355, 0.1777, 0.9999], ["N", 0.167, 0.6714, 0.0143], ["N", 0.3314, 0.0045, 0.0136], ["N", 0.169, 0.1748, 0.0141], ["N", 0.336, 0.5063, 0.0145], ["N", 0.4988, 0.8399, 0.0149], ["N", 0.5022, 0.3406, 0.0136], ["N", 0.6688, 0.6722, 0.0135], ["N", 0.8325, 0.0069, 0.0134], ["N", 0.668, 0.1743, 0.0143], ["N", 0.8362, 0.5047, 0.0131], ["N", 0.0003, 0.8381, 0.0142], ["N", 0.002, 0.337, 0.015], ["Ga", 0.1666, 0.6674, 0.0567], ["Ga", 0.3332, 0.0002, 0.0561], ["Ga", 0.1675, 0.1679, 0.0567], ["Ga", 0.334, 0.5006, 0.0569], ["Ga", 0.4997, 0.8345, 0.057], ["Ga", 0.5006, 0.3342, 0.0563], ["Ga", 0.6671, 0.6671, 0.0564], ["Ga", 0.8333, 0.0013, 0.0564], ["Ga", 0.6669, 0.1677, 0.0564], ["Ga", 0.8334, 0.5002, 0.0561], ["Ga", 0.0003, 0.8336, 0.0565], ["Ga", 0.0, 0.3333, 0.0571], ["N", 0.0, 0.5, 0.0705], ["N", 0.1667, 0.8333, 0.0705], ["N", 0.0, 0.0, 0.0705], ["N", 0.1667, 0.3333, 0.0705], ["N", 0.3333, 0.6667, 0.0705], ["N", 0.3333, 0.1667, 0.0705], ["N", 0.5, 0.5, 0.0705], ["N", 0.6667, 0.8333, 0.0705], ["N", 0.5, 0.0, 0.0705], ["N", 0.6667, 0.3333, 0.0705], ["N", 0.8333, 0.6667, 0.0705], ["N", 0.8333, 0.1667, 0.0705], ["Ga", 0.0, 0.5, 0.1131], ["Ga", 0.1667, 0.8333, 0.1131], ["Ga", 0.0, 0.0, 0.1131], ["Ga", 0.1667, 0.3333, 0.1131], ["Ga", 0.3333, 0.6667, 0.1131], ["Ga", 0.3333, 0.1667, 0.1131], ["Ga", 0.5, 0.5, 0.1131], ["Ga", 0.6667, 0.8333, 0.1131], ["Ga", 0.5, 0.0, 0.1131], ["Ga", 0.6667, 0.3333, 0.1131], ["Ga", 0.8333, 0.6667, 0.1131], ["Ga", 0.8333, 0.1667, 0.1131], ["N", 0.1667, 0.6667, 0.127], ["N", 0.3333, 1.0, 0.127], ["N", 0.1667, 0.1667, 0.127], ["N", 0.3333, 0.5, 0.127], ["N", 0.5, 0.8333, 0.127], ["N", 0.5, 0.3333, 0.127], ["N", 0.6667, 0.6667, 0.127], ["N", 0.8333, 1.0, 0.127], ["N", 0.6667, 0.1667, 0.127], ["N", 0.8333, 0.5, 0.127], ["N", 0.0, 0.8333, 0.127], ["N", 1.0, 0.3333, 0.127], ["Ga", 0.1667, 0.6667, 0.1696], ["Ga", 0.3333, 1.0, 0.1696], ["Ga", 0.1667, 0.1667, 0.1696], ["Ga", 0.3333, 0.5, 0.1696], ["Ga", 0.5, 0.8333, 0.1696], ["Ga", 0.5, 0.3333, 0.1696], ["Ga", 0.6667, 0.6667, 0.1696], ["Ga", 0.8333, 1.0, 0.1696], ["Ga", 0.6667, 0.1667, 0.1696], ["Ga", 0.8333, 0.5, 0.1696], ["Ga", 0.0, 0.8333, 0.1696], ["Ga", 1.0, 0.3333, 0.1696], ["N", 0.0, 0.5, 0.1835], ["N", 0.1667, 0.8333, 0.1835], ["N", 0.0, 0.0, 0.1835], ["N", 0.1667, 0.3333, 0.1835], ["N", 0.3333, 0.6667, 0.1835], ["N", 0.3333, 0.1667, 0.1835], ["N", 0.5, 0.5, 0.1835], ["N", 0.6667, 0.8333, 0.1835], ["N", 0.5, 0.0, 0.1835], ["N", 0.6667, 0.3333, 0.1835], ["N", 0.8333, 0.6667, 0.1835], ["N", 0.8333, 0.1667, 0.1835], ["Ga", 0.0, 0.5, 0.2261], ["Ga", 0.1667, 0.8333, 0.2261], ["Ga", 0.0, 0.0, 0.2261], ["Ga", 0.1667, 0.3333, 0.2261], ["Ga", 0.3333, 0.6667, 0.2261], ["Ga", 0.3333, 0.1667, 0.2261], ["Ga", 0.5, 0.5, 0.2261], ["Ga", 0.6667, 0.8333, 0.2261], ["Ga", 0.5, 0.0, 0.2261], ["Ga", 0.6667, 0.3333, 0.2261], ["Ga", 0.8333, 0.6667, 0.2261], ["Ga", 0.8333, 0.1667, 0.2261], ["N", 0.1667, 0.6667, 0.2401], ["N", 0.3333, 1.0, 0.2401], ["N", 0.1667, 0.1667, 0.2401], ["N", 0.3333, 0.5, 0.2401], ["N", 0.5, 0.8333, 0.2401], ["N", 0.5, 0.3333, 0.2401], ["N", 0.6667, 0.6667, 0.2401], ["N", 0.8333, 1.0, 0.2401], ["N", 0.6667, 0.1667, 0.2401], ["N", 0.8333, 0.5, 0.2401], ["N", 0.0, 0.8333, 0.2401], ["N", 1.0, 0.3333, 0.2401], ["H", 0.3333, 1.0, 0.2623], ["H", 0.1667, 0.1667, 0.2623], ["H", 0.3333, 0.5, 0.2623], ["H", 0.5, 0.8333, 0.2623], ["H", 0.6667, 0.6667, 0.2623], ["H", 0.6667, 0.1667, 0.2623], ["H", 0.8333, 0.5, 0.2623], ["H", 0.0, 0.8333, 0.2623], ["H", 1.0, 0.3333, 0.2623], ["O", 0.1791, 0.3439, 0.65], ["O", 0.9607, 0.3959, 0.6589], ["O", 0.3352, 0.2513, 0.7739], ["Hf", 0.2951, 0.1403, 0.8154], ["O", 0.6262, 0.0354, 0.7984], ["Si", 0.2715, 0.5951, 0.7897], ["O", 0.8379, 0.2057, 0.9595], ["O", 0.3881, 0.3241, 0.8342], ["Hf", 0.6708, 0.5195, 0.9325], ["O", 0.3103, 0.4932, 0.8558], ["O", 0.4904, 0.3531, 0.9147], ["O", 0.8351, 0.3947, 0.8088], ["Hf", 0.5054, 0.6972, 0.9328], ["O", 0.0212, 0.0236, 0.9627], ["Hf", 0.227, 0.9969, 0.6834], ["O", 0.0967, 0.5263, 0.7937], ["Hf", 0.6803, 0.0339, 0.9383], ["O", 0.1444, 0.8155, 0.96], ["Si", 0.7921, 0.8757, 0.7666], ["O", 0.7651, 0.8325, 0.8014], ["Si", 0.3874, 0.4669, 0.8277], ["O", 0.6514, 0.749, 0.7519], ["N", 0.8445, 0.5391, 0.9095], ["O", 0.9188, 0.6464, 0.763], ["O", 0.6824, 0.7185, 0.6889], ["O", 0.3255, 0.6611, 0.9606], ["O", 0.7599, 0.2315, 0.855], ["Hf", 0.3299, 0.8368, 0.7385], ["O", 0.7196, 0.1896, 0.6888], ["O", 0.6346, 0.8419, 0.9616], ["N", 0.8007, 0.7515, 0.856], ["O", 0.3319, 0.1809, 0.6525], ["O", 0.2345, 0.8039, 0.6961], ["O", 0.6679, 0.36, 0.9582], ["Si", 0.6714, 0.0705, 0.7639], ["Hf", 0.7663, 0.8805, 0.8852], ["Hf", 0.3097, 0.3255, 0.9326], ["O", 0.6238, 0.4062, 0.7513], ["O", 0.5022, 0.5255, 0.9583], ["O", 0.9557, 0.7395, 0.7099], ["Hf", 0.0451, 0.1109, 0.7227], ["O", 0.9604, 0.8816, 0.9133], ["Si", 0.4397, 0.79, 0.8432], ["O", 0.3667, 0.0164, 0.7955], ["O", 0.5588, 0.2111, 0.8232], ["O", 0.2012, 0.5427, 0.6858], ["Si", 0.9957, 0.7898, 0.7437], ["Si", 0.1009, 0.3849, 0.6734], ["O", 0.188, 0.3819, 0.9601], ["Hf", 0.5399, 0.6737, 0.7176], ["O", 0.7504, 0.2348, 0.7587], ["Si", 0.6838, 0.7393, 0.8298], ["O", 0.5965, 0.2668, 0.6486], ["N", 0.2915, 0.4513, 0.7961], ["Hf", 0.8841, 0.6263, 0.8671], ["Hf", 0.8761, 0.368, 0.9263], ["O", 0.0145, 0.3325, 0.8375], ["N", 0.9804, 0.3349, 0.8937], ["Hf", 0.4954, 0.1698, 0.934], ["Si", 0.2958, 0.7101, 0.681], ["O", 0.082, 0.766, 0.8868], ["Hf", 0.8745, 0.7821, 0.6758], ["Si", 0.7126, 0.3213, 0.8353], ["O", 0.3274, 0.7377, 0.8715], ["Si", 0.8774, 0.3146, 0.6936], ["O", 0.6009, 0.8111, 0.8498], ["Si", 0.9964, 0.455, 0.8208], ["N", 0.9981, 0.2612, 0.6986], ["O", 0.1135, 0.2591, 0.7536], ["O", 0.427, 0.7623, 0.7043], ["O", 0.3048, 0.513, 0.9168], ["O", 0.2279, 0.0043, 0.8476], ["O", 0.5097, 0.4615, 0.6483], ["O", 0.0306, 0.9892, 0.6866], ["O", 0.7241, 0.4537, 0.8514], ["O", 0.3512, 0.2041, 0.96], ["O", 0.1684, 0.8646, 0.7466], ["Hf", 0.4335, 0.3214, 0.7344], ["O", 0.0287, 0.4866, 0.9609], ["O", 0.7839, 0.0177, 0.7586], ["O", 0.1337, 0.5888, 0.9171], ["O", 0.4119, 0.4788, 0.7256], ["O", 0.8773, 0.4303, 0.7145], ["O", 0.4637, 0.9553, 0.8446], ["O", 0.1422, 0.1666, 0.9158], ["O", 0.4366, 0.0556, 0.6853], ["O", 0.3396, 0.7416, 0.6477], ["O", 0.6511, 0.6745, 0.9117], ["O", 0.5253, 0.9829, 0.746], ["Si", 0.9023, 0.2292, 0.864], ["O", 0.2962, 0.663, 0.7569], ["Hf", 0.0085, 0.7366, 0.9297], ["Si", 0.583, 0.1257, 0.6688], ["N", 0.3709, 0.7186, 0.8127], ["O", 0.028, 0.5629, 0.8485], ["O", 0.5889, 0.8722, 0.9071], ["O", 0.5528, 0.5863, 0.8231], ["O", 0.6835, 0.1989, 0.9153], ["Si", 0.1894, 0.5274, 0.9444], ["Hf", 0.8094, 0.4383, 0.754], ["Hf", 0.2781, 0.9049, 0.8743], ["O", 0.8648, 0.6401, 0.6489], ["O", 0.8623, 0.0676, 0.8648], ["O", 0.3644, 0.0327, 0.9058], ["O", 0.131, 0.1603, 0.8062], ["N", 0.5187, 0.0344, 0.9596], ["N", 0.9467, 0.9164, 0.7499], ["Hf", 0.1694, 0.517, 0.8776], ["O", 0.8361, 0.8822, 0.6392], ["O", 0.5952, 0.0252, 0.6452], ["Si", 0.2057, 0.2843, 0.7819], ["O", 0.8351, 0.6651, 0.959], ["Si", 0.0023, 0.0324, 0.9288], ["Si", 0.4839, 0.3192, 0.6624], ["Si", 0.5014, 0.0459, 0.8135], ["O", 0.2442, 0.1487, 0.7161], ["O", 0.8554, 0.0265, 0.9206], ["O", 0.5175, 0.3277, 0.6957], ["O", 0.1427, 0.8946, 0.6477]]}, "structure_after_r2scan": {"lattice_angstrom": [[9.567, 5.524, 0.0], [-9.567, 5.524, 0.0], [0.0, 0.0, 45.942]], "sites_fractional": [["Ga", 0.9892, 0.4909, 0.6149], ["Ga", 0.1619, 0.8353, 0.6137], ["Ga", 0.9808, 0.9818, 0.6113], ["Ga", 0.1676, 0.3286, 0.6107], ["Ga", 0.3349, 0.6651, 0.6117], ["Ga", 0.3249, 0.1594, 0.6118], ["Ga", 0.4991, 0.4971, 0.6076], ["Ga", 0.6835, 0.8334, 0.6111], ["Ga", 0.4967, 0.9915, 0.6109], ["Ga", 0.6541, 0.3237, 0.6104], ["Ga", 0.8333, 0.6591, 0.6109], ["Ga", 0.8325, 0.1685, 0.6034], ["N", 0.1597, 0.6617, 0.6007], ["N", 0.3322, 0.996, 0.5973], ["N", 0.1546, 0.1543, 0.5983], ["N", 0.331, 0.4979, 0.5964], ["N", 0.5077, 0.8299, 0.5978], ["N", 0.4926, 0.3246, 0.5951], ["N", 0.6691, 0.6634, 0.5959], ["N", 0.8319, 0.005, 0.5941], ["N", 0.6628, 0.163, 0.5966], ["N", 0.8259, 0.4852, 0.5976], ["N", 0.9976, 0.8281, 0.5958], ["N", 0.0016, 0.3353, 0.5973], ["Ga", 0.1649, 0.6664, 0.5561], ["Ga", 0.3326, 0.9996, 0.555], ["Ga", 0.1649, 0.1642, 0.5552], ["Ga", 0.3333, 0.5004, 0.5542], ["Ga", 0.5017, 0.8329, 0.555], ["Ga", 0.4988, 0.3317, 0.5536], ["Ga", 0.6677, 0.6668, 0.554], ["Ga", 0.8335, 0.9993, 0.5525], ["Ga", 0.6644, 0.1663, 0.5536], ["Ga", 0.8328, 0.4982, 0.5549], ["Ga", 0.0004, 0.8329, 0.5543], ["Ga", 0.0023, 0.3361, 0.554], ["N", 0.0, 0.5, 0.5403], ["N", 0.1667, 0.8333, 0.5403], ["N", 0.0, 0.0, 0.5403], ["N", 0.1667, 0.3333, 0.5403], ["N", 0.3333, 0.6667, 0.5403], ["N", 0.3333, 0.1667, 0.5403], ["N", 0.5, 0.5, 0.5403], ["N", 0.6667, 0.8333, 0.5403], ["N", 0.5, 0.0, 0.5403], ["N", 0.6667, 0.3333, 0.5403], ["N", 0.8333, 0.6667, 0.5403], ["N", 0.8333, 0.1667, 0.5403], ["Ga", 0.0, 0.5, 0.4976], ["Ga", 0.1667, 0.8333, 0.4976], ["Ga", 0.0, 0.0, 0.4976], ["Ga", 0.1667, 0.3333, 0.4976], ["Ga", 0.3333, 0.6667, 0.4976], ["Ga", 0.3333, 0.1667, 0.4976], ["Ga", 0.5, 0.5, 0.4976], ["Ga", 0.6667, 0.8333, 0.4976], ["Ga", 0.5, 0.0, 0.4976], ["Ga", 0.6667, 0.3333, 0.4976], ["Ga", 0.8333, 0.6667, 0.4976], ["Ga", 0.8333, 0.1667, 0.4976], ["N", 0.1667, 0.6667, 0.4837], ["N", 0.3333, 1.0, 0.4837], ["N", 0.1667, 0.1667, 0.4837], ["N", 0.3333, 0.5, 0.4837], ["N", 0.5, 0.8333, 0.4837], ["N", 0.5, 0.3333, 0.4837], ["N", 0.6667, 0.6667, 0.4837], ["N", 0.8333, 1.0, 0.4837], ["N", 0.6667, 0.1667, 0.4837], ["N", 0.8333, 0.5, 0.4837], ["N", 0.0, 0.8333, 0.4837], ["N", 1.0, 0.3333, 0.4837], ["Ga", 0.1667, 0.6667, 0.4411], ["Ga", 0.3333, 1.0, 0.4411], ["Ga", 0.1667, 0.1667, 0.4411], ["Ga", 0.3333, 0.5, 0.4411], ["Ga", 0.5, 0.8333, 0.4411], ["Ga", 0.5, 0.3333, 0.4411], ["Ga", 0.6667, 0.6667, 0.4411], ["Ga", 0.8333, 1.0, 0.4411], ["Ga", 0.6667, 0.1667, 0.4411], ["Ga", 0.8333, 0.5, 0.4411], ["Ga", 0.0, 0.8333, 0.4411], ["Ga", 1.0, 0.3333, 0.4411], ["N", 0.0, 0.5, 0.4272], ["N", 0.1667, 0.8333, 0.4272], ["N", 0.0, 0.0, 0.4272], ["N", 0.1667, 0.3333, 0.4272], ["N", 0.3333, 0.6667, 0.4272], ["N", 0.3333, 0.1667, 0.4272], ["N", 0.5, 0.5, 0.4272], ["N", 0.6667, 0.8333, 0.4272], ["N", 0.5, 0.0, 0.4272], ["N", 0.6667, 0.3333, 0.4272], ["N", 0.8333, 0.6667, 0.4272], ["N", 0.8333, 0.1667, 0.4272], ["Ga", 0.0, 0.5, 0.3846], ["Ga", 0.1667, 0.8333, 0.3846], ["Ga", 0.0, 0.0, 0.3846], ["Ga", 0.1667, 0.3333, 0.3846], ["Ga", 0.3333, 0.6667, 0.3846], ["Ga", 0.3333, 0.1667, 0.3846], ["Ga", 0.5, 0.5, 0.3846], ["Ga", 0.6667, 0.8333, 0.3846], ["Ga", 0.5, 0.0, 0.3846], ["Ga", 0.6667, 0.3333, 0.3846], ["Ga", 0.8333, 0.6667, 0.3846], ["Ga", 0.8333, 0.1667, 0.3846], ["N", 0.1667, 0.6667, 0.3707], ["N", 0.3333, 1.0, 0.3707], ["N", 0.1667, 0.1667, 0.3707], ["N", 0.3333, 0.5, 0.3707], ["N", 0.5, 0.8333, 0.3707], ["N", 0.5, 0.3333, 0.3707], ["N", 0.6667, 0.6667, 0.3707], ["N", 0.8333, 1.0, 0.3707], ["N", 0.6667, 0.1667, 0.3707], ["N", 0.8333, 0.5, 0.3707], ["N", 0.0, 0.8333, 0.3707], ["N", 1.0, 0.3333, 0.3707], ["H", 0.3333, 1.0, 0.3485], ["H", 0.1667, 0.1667, 0.3485], ["H", 0.3333, 0.5, 0.3485], ["H", 0.5, 0.8333, 0.3485], ["H", 0.6667, 0.6667, 0.3485], ["H", 0.6667, 0.1667, 0.3485], ["H", 0.8333, 0.5, 0.3485], ["H", 0.0, 0.8333, 0.3485], ["H", 1.0, 0.3333, 0.3485], ["Ga", 0.0055, 0.5019, 0.0011], ["Ga", 0.168, 0.8358, 0.9989], ["Ga", 0.0028, 0.0044, 0.0011], ["Ga", 0.1692, 0.339, 0.0009], ["Ga", 0.3363, 0.6727, 0.0015], ["Ga", 0.3358, 0.1708, 0.9998], ["Ga", 0.5026, 0.5051, 0.9995], ["Ga", 0.6661, 0.8371, 0.0012], ["Ga", 0.5023, 0.0053, 0.9987], ["Ga", 0.6695, 0.3374, 0.9992], ["Ga", 0.8387, 0.6718, 0.9994], ["Ga", 0.8374, 0.1763, 0.9996], ["N", 0.1691, 0.6703, 0.0143], ["N", 0.3335, 0.0032, 0.0132], ["N", 0.1709, 0.1734, 0.0139], ["N", 0.3375, 0.5051, 0.0143], ["N", 0.5002, 0.8382, 0.0146], ["N", 0.5034, 0.339, 0.0136], ["N", 0.6705, 0.6707, 0.0133], ["N", 0.8345, 0.0056, 0.0133], ["N", 0.6701, 0.1732, 0.0142], ["N", 0.8382, 0.5037, 0.0132], ["N", 0.0022, 0.8368, 0.0141], ["N", 0.0038, 0.3357, 0.015], ["Ga", 0.167, 0.6675, 0.0566], ["Ga", 0.3334, 0.0002, 0.0558], ["Ga", 0.1678, 0.1679, 0.0565], ["Ga", 0.3342, 0.5007, 0.0566], ["Ga", 0.4997, 0.8345, 0.0567], ["Ga", 0.5007, 0.3341, 0.0561], ["Ga", 0.6673, 0.6669, 0.0562], ["Ga", 0.8335, 0.0012, 0.0562], ["Ga", 0.667, 0.1676, 0.0562], ["Ga", 0.8336, 0.5001, 0.056], ["Ga", 0.0004, 0.8333, 0.0563], ["Ga", 0.0002, 0.3331, 0.057], ["N", 0.0, 0.5, 0.0705], ["N", 0.1667, 0.8333, 0.0705], ["N", 0.0, 0.0, 0.0705], ["N", 0.1667, 0.3333, 0.0705], ["N", 0.3333, 0.6667, 0.0705], ["N", 0.3333, 0.1667, 0.0705], ["N", 0.5, 0.5, 0.0705], ["N", 0.6667, 0.8333, 0.0705], ["N", 0.5, 0.0, 0.0705], ["N", 0.6667, 0.3333, 0.0705], ["N", 0.8333, 0.6667, 0.0705], ["N", 0.8333, 0.1667, 0.0705], ["Ga", 0.0, 0.5, 0.1131], ["Ga", 0.1667, 0.8333, 0.1131], ["Ga", 0.0, 0.0, 0.1131], ["Ga", 0.1667, 0.3333, 0.1131], ["Ga", 0.3333, 0.6667, 0.1131], ["Ga", 0.3333, 0.1667, 0.1131], ["Ga", 0.5, 0.5, 0.1131], ["Ga", 0.6667, 0.8333, 0.1131], ["Ga", 0.5, 0.0, 0.1131], ["Ga", 0.6667, 0.3333, 0.1131], ["Ga", 0.8333, 0.6667, 0.1131], ["Ga", 0.8333, 0.1667, 0.1131], ["N", 0.1667, 0.6667, 0.127], ["N", 0.3333, 1.0, 0.127], ["N", 0.1667, 0.1667, 0.127], ["N", 0.3333, 0.5, 0.127], ["N", 0.5, 0.8333, 0.127], ["N", 0.5, 0.3333, 0.127], ["N", 0.6667, 0.6667, 0.127], ["N", 0.8333, 1.0, 0.127], ["N", 0.6667, 0.1667, 0.127], ["N", 0.8333, 0.5, 0.127], ["N", 0.0, 0.8333, 0.127], ["N", 1.0, 0.3333, 0.127], ["Ga", 0.1667, 0.6667, 0.1696], ["Ga", 0.3333, 1.0, 0.1696], ["Ga", 0.1667, 0.1667, 0.1696], ["Ga", 0.3333, 0.5, 0.1696], ["Ga", 0.5, 0.8333, 0.1696], ["Ga", 0.5, 0.3333, 0.1696], ["Ga", 0.6667, 0.6667, 0.1696], ["Ga", 0.8333, 1.0, 0.1696], ["Ga", 0.6667, 0.1667, 0.1696], ["Ga", 0.8333, 0.5, 0.1696], ["Ga", 0.0, 0.8333, 0.1696], ["Ga", 1.0, 0.3333, 0.1696], ["N", 0.0, 0.5, 0.1835], ["N", 0.1667, 0.8333, 0.1835], ["N", 0.0, 0.0, 0.1835], ["N", 0.1667, 0.3333, 0.1835], ["N", 0.3333, 0.6667, 0.1835], ["N", 0.3333, 0.1667, 0.1835], ["N", 0.5, 0.5, 0.1835], ["N", 0.6667, 0.8333, 0.1835], ["N", 0.5, 0.0, 0.1835], ["N", 0.6667, 0.3333, 0.1835], ["N", 0.8333, 0.6667, 0.1835], ["N", 0.8333, 0.1667, 0.1835], ["Ga", 0.0, 0.5, 0.2261], ["Ga", 0.1667, 0.8333, 0.2261], ["Ga", 0.0, 0.0, 0.2261], ["Ga", 0.1667, 0.3333, 0.2261], ["Ga", 0.3333, 0.6667, 0.2261], ["Ga", 0.3333, 0.1667, 0.2261], ["Ga", 0.5, 0.5, 0.2261], ["Ga", 0.6667, 0.8333, 0.2261], ["Ga", 0.5, 0.0, 0.2261], ["Ga", 0.6667, 0.3333, 0.2261], ["Ga", 0.8333, 0.6667, 0.2261], ["Ga", 0.8333, 0.1667, 0.2261], ["N", 0.1667, 0.6667, 0.2401], ["N", 0.3333, 1.0, 0.2401], ["N", 0.1667, 0.1667, 0.2401], ["N", 0.3333, 0.5, 0.2401], ["N", 0.5, 0.8333, 0.2401], ["N", 0.5, 0.3333, 0.2401], ["N", 0.6667, 0.6667, 0.2401], ["N", 0.8333, 1.0, 0.2401], ["N", 0.6667, 0.1667, 0.2401], ["N", 0.8333, 0.5, 0.2401], ["N", 0.0, 0.8333, 0.2401], ["N", 1.0, 0.3333, 0.2401], ["H", 0.3333, 1.0, 0.2623], ["H", 0.1667, 0.1667, 0.2623], ["H", 0.3333, 0.5, 0.2623], ["H", 0.5, 0.8333, 0.2623], ["H", 0.6667, 0.6667, 0.2623], ["H", 0.6667, 0.1667, 0.2623], ["H", 0.8333, 0.5, 0.2623], ["H", 0.0, 0.8333, 0.2623], ["H", 1.0, 0.3333, 0.2623], ["O", 0.1781, 0.3435, 0.6497], ["O", 0.9562, 0.3832, 0.6584], ["O", 0.3375, 0.221, 0.7733], ["Hf", 0.3088, 0.119, 0.8145], ["O", 0.6436, 0.0178, 0.7974], ["Si", 0.2822, 0.5716, 0.7907], ["O", 0.845, 0.1998, 0.9593], ["O", 0.4002, 0.3005, 0.8344], ["Hf", 0.6768, 0.5127, 0.9323], ["O", 0.3188, 0.4669, 0.8571], ["O", 0.4965, 0.3479, 0.9143], ["O", 0.8452, 0.3759, 0.8078], ["Hf", 0.5109, 0.6936, 0.9322], ["O", 0.0266, 0.0157, 0.9625], ["Hf", 0.2032, 0.953, 0.6916], ["O", 0.1077, 0.5063, 0.7932], ["Hf", 0.6867, 0.0302, 0.9373], ["O", 0.1489, 0.8102, 0.9597], ["Si", 0.7999, 0.8431, 0.7667], ["O", 0.775, 0.8079, 0.8019], ["Si", 0.3957, 0.4422, 0.8286], ["O", 0.6558, 0.7165, 0.7533], ["N", 0.8511, 0.5314, 0.9097], ["O", 0.9322, 0.6217, 0.7566], ["O", 0.6999, 0.6844, 0.6939], ["O", 0.3285, 0.6561, 0.9602], ["O", 0.7681, 0.2095, 0.8536], ["Hf", 0.3538, 0.819, 0.7397], ["O", 0.708, 0.1718, 0.6857], ["O", 0.6372, 0.8382, 0.9615], ["N", 0.8092, 0.7324, 0.857], ["O", 0.3402, 0.2072, 0.6505], ["O", 0.2802, 0.7994, 0.6965], ["O", 0.669, 0.3558, 0.9586], ["Si", 0.6932, 0.0501, 0.7631], ["Hf", 0.7763, 0.8669, 0.8856], ["Hf", 0.3177, 0.3223, 0.9319], ["O", 0.6223, 0.351, 0.7498], ["O", 0.5056, 0.5198, 0.9582], ["O", 0.0151, 0.7619, 0.7049], ["Hf", 0.0288, 0.0894, 0.7244], ["O", 0.969, 0.8786, 0.9125], ["Si", 0.4502, 0.7713, 0.8439], ["O", 0.3827, 0.9925, 0.7935], ["O", 0.5703, 0.1906, 0.8217], ["O", 0.193, 0.5228, 0.6894], ["Si", 0.0166, 0.774, 0.7413], ["Si", 0.0944, 0.3712, 0.6743], ["O", 0.191, 0.3751, 0.96], ["Hf", 0.542, 0.6163, 0.7207], ["O", 0.7826, 0.2135, 0.7569], ["Si", 0.6921, 0.7174, 0.8307], ["O", 0.5973, 0.2803, 0.6518], ["N", 0.2988, 0.4261, 0.7973], ["Hf", 0.8954, 0.6097, 0.8668], ["Hf", 0.8895, 0.3639, 0.9255], ["O", 0.0251, 0.3167, 0.8375], ["N", 0.9854, 0.3185, 0.8929], ["Hf", 0.5003, 0.1642, 0.933], ["Si", 0.3162, 0.6826, 0.6832], ["O", 0.0917, 0.754, 0.8874], ["Hf", 0.878, 0.7753, 0.6751], ["Si", 0.7229, 0.3021, 0.8344], ["O", 0.3388, 0.7208, 0.8724], ["Si", 0.8661, 0.2945, 0.6916], ["O", 0.6114, 0.7923, 0.8502], ["Si", 0.0068, 0.4376, 0.8202], ["N", 0.9858, 0.2413, 0.6976], ["O", 0.1088, 0.2321, 0.7558], ["O", 0.4414, 0.716, 0.7067], ["O", 0.3137, 0.5075, 0.9169], ["O", 0.2375, 0.9764, 0.8456], ["O", 0.5286, 0.4874, 0.6457], ["O", 0.0203, 0.9793, 0.6869], ["O", 0.7377, 0.4353, 0.8509], ["O", 0.3554, 0.1988, 0.9596], ["O", 0.1912, 0.8547, 0.7443], ["Hf", 0.4292, 0.2732, 0.7328], ["O", 0.0351, 0.4851, 0.9614], ["O", 0.8002, 0.9898, 0.7575], ["O", 0.1291, 0.5629, 0.9161], ["O", 0.4081, 0.4361, 0.737], ["O", 0.8656, 0.4108, 0.7122], ["O", 0.4771, 0.9371, 0.844], ["O", 0.149, 0.1623, 0.9158], ["O", 0.4344, 0.096, 0.6962], ["O", 0.3614, 0.698, 0.6501], ["O", 0.6578, 0.6697, 0.9123], ["O", 0.5498, 0.9662, 0.7444], ["Si", 0.9113, 0.211, 0.8635], ["O", 0.3107, 0.6449, 0.7584], ["Hf", 0.0122, 0.7324, 0.9295], ["Si", 0.5569, 0.131, 0.6725], ["N", 0.3775, 0.6938, 0.8143], ["O", 0.0398, 0.5478, 0.8476], ["O", 0.597, 0.8671, 0.9065], ["O", 0.5607, 0.5645, 0.8241], ["O", 0.6911, 0.1966, 0.9152], ["Si", 0.1938, 0.5194, 0.9445], ["Hf", 0.8144, 0.4079, 0.7531], ["Hf", 0.289, 0.8884, 0.8742], ["O", 0.8822, 0.6418, 0.6475], ["O", 0.8753, 0.051, 0.8643], ["O", 0.3751, 0.026, 0.9043], ["O", 0.1429, 0.1381, 0.8073], ["N", 0.524, 0.0298, 0.9589], ["N", 0.9521, 0.8839, 0.7493], ["Hf", 0.1777, 0.4982, 0.8767], ["O", 0.8322, 0.8728, 0.6397], ["O", 0.5152, 0.0069, 0.6499], ["Si", 0.2129, 0.2604, 0.7824], ["O", 0.8391, 0.6618, 0.9588], ["Si", 0.0089, 0.0283, 0.9286], ["Si", 0.4852, 0.342, 0.6614], ["Si", 0.5161, 0.0249, 0.8125], ["O", 0.2253, 0.12, 0.7181], ["O", 0.8607, 0.0189, 0.9207], ["O", 0.5121, 0.3761, 0.6948], ["O", 0.1649, 0.8983, 0.6506]]}, "definitions": "The barrier for holes is the channel's valence edge less the insulator's, and that for electrons is the insulator's conduction edge less the channel's. By our own rule, the glass's valence edge passes over one filled level for every 20 anions, which in oxides usually puts it 0.2 to 0.7 eV under the highest, and with nitrogen can put it further. Its conduction edge passes over up to as many empty levels that are spread over fewer than ten atoms.", "run_times": ["r²SCAN and HSE06 on the channel's crystal (4 atoms): 11 s on 16 vCPUs (Intel Xeon).", "melt, quench and vibrations of the glass with PET-MAD, 6 runs (110 atoms): 925 to 1,493 s each on 4 vCPUs (Intel Xeon).", "r²SCAN relaxation of the glass in the DFT code, 6 runs (110 atoms): 160 to 501 s each on 16 vCPUs (AMD EPYC).", "levels of the glass in the DFT code, once with HSE06 and twice with dielectric-dependent PBE0, 6 runs (110 atoms): 530 to 707 s each on 16 vCPUs (AMD EPYC, Intel Xeon).", "melt and quench of the insulator on the channel with PET-MAD, 10 runs (287 atoms): 1,069 to 3,709 s each on 16 vCPUs (AMD EPYC, Intel Xeon).", "r²SCAN relaxation of the stack in the DFT code, 10 runs (377 atoms): 346 to 1,302 s each on 16 vCPUs (AMD EPYC, Intel Xeon)."]}